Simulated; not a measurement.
{"formula": "CsKCdBr4", "space_group": "P2_1/m", "property": "spin–orbit splittings at the band edges", "method": {"name": "r²SCAN with spin–orbit coupling", "program": "dft", "known_error": "In our tests on 11 semiconductors with no atom heavier than tellurium, r²SCAN's split-off energies were typically 5% under the measured ones (in Carrier and Wei, arXiv:cond-mat/0403409), while its gaps are usually too narrow, and its spin splittings have had only one test against measurement (Sakano et al., arXiv:1205.3005)."}, "notes": ["The bands, and so the gap, were made self-consistent with spin–orbit coupling, with no atom moved.", "The crystal has an inversion, which with time reversal keeps every level twofold, so no band's spins are split.", "The remaining notes are on the crystal's structure and ground state.", "The gap of a halide in r²SCAN+rVV10 is typically 25 to 35% too narrow, by our tests."], "values": {"r²SCAN_gap_without_the_coupling_eV": 3.84, "r²SCAN_gap_with_the_coupling_eV": 3.77, "valence_top_at": "Γ", "conduction_bottom_at": "Γ", "valence_spin_splitting_meV": 0, "valence_spin_splitting_coefficient_α_eV_Å": 0, "conduction_spin_splitting_meV": 0, "conduction_spin_splitting_coefficient_α_eV_Å": 0}, "structure": {"cell": {"a": 7.473, "b": 7.55, "c": 9.729, "beta": 108.6}, "sites": [["Cs", "2e", 0.2484, 0.25, 0.4397], ["K", "2e", 0.2733, 0.25, 0.9437], ["Cd", "2e", 0.7211, 0.25, 0.8175], ["Br", "2e", 0.9046, 0.25, 0.6317], ["Br", "2e", 0.9319, 0.25, 0.0853], ["Br", "4f", 0.5177, 0.0124, 0.2341]], "relaxed_in": "r²SCAN+rVV10", "starting_structure": "a calculated one from the Alexandria database"}, "ground_state": {"method": "r²SCAN+rVV10", "program": "dft", "energy_above_hull_meV_per_atom": 39, "magnetic_order": "none"}, "notes_on_the_results": {"notes": ["Without the coupling, neither edge is a threefold level that lies clear of the other bands, so no split-off energy is given."]}, "run_times": {"this_property": ["r²SCAN single point, 2 runs (14 atoms): 13 s (3×3×3 k-mesh) and 23 s (72 k-points) on 4 vCPUs (Intel Xeon).", "r²SCAN single point with band energies (14 atoms, 3×3×3 k-mesh, bands at 55 k-points): 21 s on 16 vCPUs (Intel Xeon).", "r²SCAN single point with band energies (14 atoms, 3×3×3 k-mesh, bands at 5 k-points): 8 s on 4 vCPUs (AMD EPYC).", "r²SCAN+SOC single point with band energies (14 atoms, 3×3×3 k-mesh, with a search for the band edges over many further k-points): 22 s on 16 vCPUs (Intel Xeon).", "Together these used 14 vCPU-minutes."]}}